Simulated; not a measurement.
{"formula": "Cs3AuF8", "space_group": "P6_3mc", "property": "relaxed structure and formation energy", "method": {"name": "r²SCAN", "program": "our DFT code", "known_error": "On oxides and halides in our tests, it missed measured formation enthalpies by 0.07 eV per atom and volumes by 1% on average. Its competing phases and elements may have used any of our builds. Put on one zero, their energies agreed within 0.13 meV per atom in nine of ten, but about one magnetic run in fifty ended in another state."}, "notes": ["A learned potential took the relaxation's first steps, and DFT finished it. No distortion of lower symmetry was looked for, except any that an order of spins or orbitals brings, so the crystal may be unstable against one.", "The values with spin–orbit coupling rest on a further run, with no atom moved. All the others leave it out. In our tests on six compounds, our DFT code and VASP differed by 0.01 eV per atom on average in the coupling's effect on the formation energy.", "The hull is built from a list of measured and predicted phases of these elements, in the same method. Most of those were relaxed by a learned potential and then loosely by DFT, which in a few left the potential's cell as it was.", "In our tests the cohesive energies of 22 transition metals missed by 0.4 eV per atom on average, and a compound carries its elements' errors in proportion.", "A label such as F1 counts that element's sites, in the structure's order.", "The formation energy is relative to bcc Cs, fcc Au and F₂ molecules.", "Our list of phases has no other structure of this formula, so none was compared."], "caution": "Some of these results are doubtful; see the notes after them.", "values": {"formation_energy_eV_per_atom": -2.073, "energy_above_hull_meV_per_atom": 26, "cohesive_energy_eV_per_atom": 3.11, "band_gap_eV": 0.28, "gap_is_direct": false, "least_direct_gap_eV": 0.31, "density_g_per_cm3": 4.87, "volume_Å3_per_atom": 21.25, "magnetic_order": "none", "formation_energy_with_spin_orbit_eV_per_atom": -2.096, "band_gap_with_spin_orbit_eV": 0.3, "least_direct_gap_with_spin_orbit_eV": 0.34, "dimensions_of_bonding": 3, "is_polar": true, "nearest_neighbours_Å": {"Au–F": 1.92, "Cs–F": 2.69}, "neighbours": {"Cs": "10 F (1 at 2.69 and 9 at 3.04 to 3.48 Å)", "Au": "6 F at 1.92 Å [AuF₆ octahedron]", "F1": "6 Cs (3 at 3.04 and 3 at 3.07 Å)", "F2": "3 Cs at 2.69 Å", "F3": "1 Au at 1.92 Å and 3 Cs at 3.18 Å", "F4": "1 Au at 1.92 Å and 4 Cs (2 at 3.39 and 2 at 3.48 Å)"}, "lowest_mixture_of_other_formulas": [{"formula": "CsAuF6", "space_group": "R-3", "share_of_atoms": 0.667, "formation_energy_eV_per_atom": -1.72, "structure_is_from": "our own calculations"}, {"formula": "CsF", "space_group": "Fm-3m", "share_of_atoms": 0.333, "formation_energy_eV_per_atom": -2.856, "structure_is_from": "the Materials Project"}], "energy_above_that_mixture_meV_per_atom": 26}, "structure": {"cell": {"a": 8.756, "c": 7.682}, "sites": [["Cs", "6c", 0.1564, 0.8436, 0], ["Au", "2b", "1/3", "2/3", 0.4737], ["F", "2a", 0, 0, 0.2532], ["F", "2b", "1/3", "2/3", 0.9718], ["F", "6c", 0.2279, 0.7721, 0.611], ["F", "6c", 0.4383, 0.5617, 0.335]], "relaxed_in": "r²SCAN", "before_relaxation": {"source": "a calculated one from the Alexandria database", "space_group": "P6_3mc", "cell": {"a": 8.892, "c": 7.928}, "sites": [["Cs", "6c", 0.1576, 0.8424, 0], ["Au", "2b", "1/3", "2/3", 0.4759], ["F", "2a", 0, 0, 0.2554], ["F", "2b", "1/3", "2/3", 0.9776], ["F", "6c", 0.2257, 0.7743, 0.6121], ["F", "6c", 0.4399, 0.5601, 0.3375]]}}, "notes_on_the_results": {"notes": ["With a gap as narrow as this crystal's, r²SCAN can put the wrong valley lowest, as it does in Ge.", "The relaxed crystal is itself among the listed phases, one from Alexandria.", "No moments survive from a start with parallel spins.", "The band gap is indirect, from K to Γ. The least direct gap lies at K.", "Spin–orbit coupling changes the gap by at most a third, and on average narrows the direct gaps by under a third of the least one, so the bands are taken not to be inverted by it.", "In r²SCAN, a gap as narrow as this crystal's is often half the real one, or less."]}, "run_times": {"relaxation_and_ground_state": ["The learned potential PET-MAD, first guess at the structure, which DFT may not use (24 atoms): 11 s on 4 vCPUs (Intel Xeon).", "Our DFT code, r²SCAN single point, 4 runs (24 atoms): from 13 s (36 k-points) to 28 s (5×5×5 k-mesh) on 4 vCPUs, summing to 85 s.", "Our DFT code, r²SCAN single point, 2 runs (24 atoms): 17 s (4×4×4 k-mesh, spin-polarised, light settings) and 21 s (6×6×6 k-mesh) on 16 vCPUs (Intel Xeon).", "Our DFT code, r²SCAN relaxation (24 atoms, 4×4×4 k-mesh, 5 steps): 26 s on 16 vCPUs (Intel Xeon).", "Our DFT code, r²SCAN single point with band energies, 2 runs (24 atoms, 4×4×4 k-mesh): 19 s (bands at 12 k-points) and 72 s (bands at 41 k-points) on 16 vCPUs (Intel Xeon).", "Our DFT code, r²SCAN+SOC single point with band energies, 2 runs (24 atoms, 36 k-points): 36 s (bands at 10 k-points) and 45 s (with a search for the band edges over many further k-points) on 16 vCPUs (Intel Xeon).", "Together these used 69 vCPU-minutes."]}}